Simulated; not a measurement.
{"formula": "LiMnScF6", "space_group": "P-31c", "property": "relaxed structure and formation energy", "method": {"name": "r²SCAN+U (U = 1.7 eV on Mn)", "program": "dft", "known_error": "On oxides and halides with a U in our tests, it missed measured formation enthalpies by 0.03 eV per atom and volumes by 1% on average. Its competing phases and elements may have used any of our builds. Put on one zero, their energies agreed within 0.13 meV per atom in nine of ten, but about one magnetic run in fifty ended in another state."}, "notes": ["A learned potential took the relaxation's first steps, and DFT finished it. No distortion of lower symmetry was looked for, except any that an order of spins or orbitals brings, so the crystal may be unstable against one.", "The hull is built from a list of measured and predicted phases of these elements, in the same method. Most of those were relaxed by a learned potential and then loosely by DFT, which in a few left the potential's cell as it was.", "The energies of the metals with a U, and of O₂, F₂ and Cl₂, each have a shift that is fitted to measured formation enthalpies.", "In our tests on fluorides of Cr and Co, the method favoured the metal's higher valence by about 0.2 eV per metal atom, which bears on the energy above the hull.", "The formation energy is relative to bcc Li, Mn's fitted energy, hcp Sc (ferromagnetic in r²SCAN, unlike the real metal; the moments lower that metal by about 40 meV per Sc atom) and F₂'s fitted energy.", "Our list of phases has no other structure of this formula, so none was compared.", "In our tests on five chlorides and bromides, the gap in r²SCAN with a U was up to 1.5 eV too narrow. We have tested no fluoride, whose gap may be several eV too narrow.", "r²SCAN+U can choose the wrong magnetic order, or give one to a crystal that really has none."], "caution": "Some of these results are doubtful; see the notes after them.", "structure": {"cell": {"a": 5.153, "c": 9.265}, "sites": [["Li", "2c", "1/3", "2/3", 0.25], ["Mn", "2b", 0, 0, 0], ["Sc", "2d", "2/3", "1/3", 0.25], ["F", "12i", 0.0005, 0.3404, 0.6325]], "relaxed_in": "r²SCAN+U (U = 1.7 eV on Mn)", "before_relaxation": {"source": "a calculated one from the Alexandria database", "space_group": "P-31c", "cell": {"a": 5.238, "c": 9.393}, "sites": [["Li", "2c", "1/3", "2/3", 0.25], ["Mn", "2b", 0, 0, 0], ["Sc", "2d", "2/3", "1/3", 0.25], ["F", "12i", 0.0046, 0.3413, 0.6326]]}}, "values": {"formation_energy_eV_per_atom": -3.583, "energy_above_hull_meV_per_atom": 13, "band_gap_eV": 4.97, "gap_is_direct": true, "least_direct_gap_eV": 4.97, "density_g_per_cm3": 3.44, "volume_Å3_per_atom": 11.84, "magnetic_order": "antiferromagnetic", "kind_of_order_is_decided_in_this_method": false, "net_moment_μB_per_formula_unit": 0.0, "dimensions_of_bonding": 3, "is_polar": false, "nearest_neighbours_Å": {"Li–F": 2.02, "Sc–F": 2.02, "Mn–F": 2.14}, "neighbours": {"Li": "6 F at 2.02 Å [LiF₆ octahedron, angles 85 to 94°]", "Mn": "6 F at 2.14 Å [MnF₆ octahedron]", "Sc": "6 F at 2.02 Å [ScF₆ octahedron, angles 85 to 94°]", "F": "1 Sc at 2.02 Å, 1 Li at 2.02 Å and 1 Mn at 2.14 Å"}, "shortest_distances_of_other_pairs_Å": {"Li–Sc": 2.98, "Li–Mn": 3.77, "Mn–Sc": 3.77}, "lowest_mixture_of_other_formulas": [{"formula": "LiScF4", "space_group": "I4_1/a", "share_of_atoms": 0.667, "formation_energy_eV_per_atom": -3.918, "structure_is_from": "the Materials Project"}, {"formula": "MnF2", "space_group": "P4_2/mnm", "share_of_atoms": 0.333, "formation_energy_eV_per_atom": -2.953, "structure_is_from": "the Materials Project"}], "energy_above_that_mixture_meV_per_atom": 13}, "notes_on_the_results": {"notes": ["The lowest orders that were compared lie within 1 meV per magnetic atom of each other, so in this method the crystal would order only below about 10 K, if at all, unless other pairs of spins couple more strongly.", "Through its 6 F, Li shares edges with 3 Sc, and corners with 6 Mn. Through its 6 F, Mn shares corners with 6 Li and 6 Sc. Through its 6 F, Sc shares edges with 3 Li, and corners with 6 Mn.", "The magnetic order is undecided, since the lowest states are too close to rank with confidence.", "The gap depends on the order: in r²SCAN+U and on the same k-points, another state, with a net moment of 5.0 μB per formula unit, has a gap that is 0.12 eV narrower.", "Occupations of the d shells' natural orbitals, out of 1 for each spin, with U = 1.7 eV on Mn: Mn, majority 1.00 × 3, 0.99 × 2 and minority 0.06 × 2, 0.02 × 3.", "The band gap is direct, at M. The valence bands are as high at L, to within 0.01 eV."]}, "run_times": {"relaxation_and_ground_state": ["The learned potential PET-OMat, first guess at the structure, which DFT may not use (18 atoms): 9 s on 4 vCPUs (Intel Xeon).", "r²SCAN+U single point, 5 runs (spin-polarised): from 6 s (18 atoms, 48 k-points) to 18 s (18 atoms, 48 k-points, light settings) on 4 vCPUs, summing to 52 s.", "r²SCAN+U single point, 6 runs (spin-polarised): from 6 s (36 atoms, 24 k-points, light settings) to 44 s (72 atoms, 16 k-points, light settings) on 16 vCPUs, summing to 95 s.", "r²SCAN+U relaxation (18 atoms, 48 k-points, spin-polarised, 6 steps): 10 s on 16 vCPUs (Intel Xeon).", "r²SCAN+U single point with band energies, 2 runs (18 atoms, 196 k-points, spin-polarised): 13 s (bands at 42 k-points) and 17 s (bands at 75 k-points) on 16 vCPUs (Intel Xeon).", "Together these used 40 vCPU-minutes."]}}